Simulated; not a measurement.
{"formula": "TaRu", "space_group": "P4/mmm", "property": "surface energy and work function", "of": {"face": "(1 0 0)", "termination": "half a plane of Ru, with Ta at 1.52 Å beneath it as cut"}, "method": {"name": "r²SCAN on a slab", "program": "dft", "known_error": "In our r²SCAN tests, work functions were 0.2 eV too low on average and up to 0.7 (37 faces of 16 crystals), and five elements' mean surface energies within 21% of measurement; compounds' are untested."}, "notes": ["The surface stress is rough: in our test on one face of a metal, it went from 0.8 to 1.9 N/m with the mesh and the thickness.", "The cut leaves half of one plane on each side, and a face that ends in a whole plane can have very different values.", "The cut breaks 38.7 Ta–Ru (2.74 Å), 19.4 Ru–Ru (3.04 Å) and 9.7 Ta–Ta (3.04 Å) bonds per nm², for the two new faces together.", "The slab is bare and stoichiometric. A learned potential (PET-OMat) chose its cut and starting positions, from which r²SCAN relaxed it, with its middle held. A reconstruction may have been missed, and no other thickness was tried.", "The values leave out spin–orbit coupling.", "The remaining notes are on the crystal's structure and ground state.", "A real form can lie above another if it is made at high pressure or temperature. DFT can also misrank two forms, as r²SCAN puts rutile above anatase, and hcp Co above bcc."], "caution": "The crystal's structure or ground state is in some doubt; see the notes after the results.", "values": {"surface_energy_J_per_m2": 2.72, "work_function_eV": 3.94, "tensile_surface_stress_averaged_over_directions_N_per_m": 4.7, "outer_atoms_move_out_from_slab_middle_A": {"Ru": -0.29}}, "structure": {"cell": {"a": 3.044, "c": 3.393}, "sites": [["Ta", "1a", 0, 0, 0], ["Ru", "1d", 0.5, 0.5, 0.5]], "relaxed_in": "r²SCAN", "starting_structure": "a measured one from the Crystallography Open Database", "slab": {"atoms": 20, "thickness_A": 15.2, "surface_cell": {"a": 4.56, "b": 4.56, "gamma": 83.8}}}, "ground_state": {"method": "r²SCAN", "program": "dft", "energy_above_hull_meV_per_atom": 76, "magnetic_order": "none"}, "notes_on_the_results": {"notes": ["Another cut of this face gives 2.89 J/m², as the mean of its two sides.", "The remaining notes are on the crystal's structure and ground state.", "The crystal lies 76 meV per atom above another structure of this formula, one from our own calculations in space group P2/m."]}, "run_times": {"this_property": ["The learned potential PET-OMat, screening and relaxations of candidate slabs, 3 runs (at most 112 atoms): from 17 s (1 face) to 54 s (12 faces) on 16 vCPUs (AMD EPYC), summing to 91 s.", "r²SCAN relaxation in a fixed cell, 4 runs (cell with vacuum): from 25 s (14 atoms, 96 k-points, 4 steps) to 51 s (20 atoms, 64 k-points, 3 steps) on 16 vCPUs (AMD EPYC), summing to 2.6 min.", "r²SCAN single point, 3 runs (cell with vacuum): from 10 s (14 atoms, 216 k-points) to 66 s (20 atoms, 144 k-points) on 16 vCPUs (AMD EPYC), summing to 92 s.", "r²SCAN single point, 5 runs: from 14 s (4 atoms, 3,380 k-points) to 2.7 min (10 atoms, 288 k-points, cell with vacuum) on 4 vCPUs, summing to 4.8 min.", "Together these used 1.8 vCPU-hours.", "These runs were for 4 cuts of its faces together."]}}